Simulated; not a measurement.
{"formula": "Na2Pb2MgO6", "space_group": "C2/m", "property": "band gap", "method": {"name": "HSE06, without phonons or spin–orbit coupling, but for the values that name the coupling", "program": "dft", "known_error": "In our tests on 150 semiconductors to which it gave 1 to 4 eV, HSE06 missed the measured gap by 0.3 eV on average, and was up to about 1 eV too narrow in ionic ones."}, "notes": ["HSE06's band edges were sought on its k-mesh, at points where the ground state's bands lie at or near their edges, and where its own levels pointed to a narrower gap. So a place that symmetry doesn't fix is usually taken from those bands, and is only rough.", "The change that spin–orbit coupling makes to the gap is from HSE06 made self-consistent with it.", "Coordinates of k are in the reciprocal axes of the conventional cell."], "structure": {"cell": {"a": 5.586, "b": 9.742, "c": 5.806, "beta": 107.53}, "sites": [["Na", "4g", 0, 0.162, 0], ["Pb", "4h", 0, 0.3354, 0.5], ["Mg", "2c", 0, 0, 0.5], ["O", "4i", 0.2537, 0, 0.3045], ["O", "8j", 0.2257, 0.1697, 0.7074]], "relaxed_in": "r²SCAN", "starting_structure": "a calculated one from the Alexandria database"}, "values": {"band_gap_eV": 2.7, "gap_type": "indirect", "valence_top_at": "near k = (0.2, 1, −0.14)", "conduction_bottom_at": "Γ", "least_direct_gap_eV": 2.86, "least_direct_gap_at": "Γ", "band_gap_with_spin_orbit_eV": 2.71, "least_direct_gap_with_spin_orbit_eV": 2.86}, "ground_state": {"method": "r²SCAN", "program": "dft", "energy_above_hull_meV_per_atom": 41, "band_gap_eV": 1.89, "band_gap_with_spin_orbit_eV": 1.9, "magnetic_order": "none"}, "run_times": {"this_property": ["HSE06 single point with band energies, 2 runs (11 atoms): 9 s (3×3×3 k-mesh, bands at 1 k-point) and 29 s (4×4×4 k-mesh, bands at 2 k-points) on 16 vCPUs (Intel Xeon).", "HSE06+SOC single point with band energies (11 atoms, 3×3×3 k-mesh, bands at 1 k-point): 59 s on 16 vCPUs (Intel Xeon).", "Together these used 26 vCPU-minutes."]}}